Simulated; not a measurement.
{"formula": "Rb3Mg2CdF9", "space_group": "P-3m1", "property": "refractive index and optical absorption", "method": {"name": "r²SCAN by independent particles, moved to HSE06's gap, without excitons, local fields, phonons or spin–orbit coupling", "program": "dft", "known_error": "In our tests on 54 crystals with direct gaps over 1.2 eV, it missed the refractive index measured below the gap by 3% on average, while Abbe numbers were about a quarter too high, and absorption near the edge was often only half the measured."}, "notes": ["The onsets rest on HSE06's gap, which is too narrow in such halides, and leave out excitons, which lower a real edge and so take back part of that error. In our tests on five, that gap lay from 1.5 eV under the measured edge of absorption to 0.3 above it.", "The remaining notes are on the crystal's structure and ground state.", "The gap of a halide in r²SCAN is typically 25 to 35% too narrow, by our tests."], "values": {"refractive_index_at_long_wavelengths": 1.47, "electronic_permittivity": 2.16, "refractive_index_at_589_nm": 1.48, "birefringence_at_long_wavelengths": 0.001, "birefringence_at_589_nm": 0.001, "abbe_number": 100, "onset_of_direct_absorption_at_1_per_μm_eV": 8.09, "onset_above_band_gap_eV": 0.4, "onset_of_direct_absorption_at_10_per_μm_eV": 8.46, "direct_absorption_at_589_nm_per_μm": 0, "efficiency_of_an_ideal_solar_cell_0.5_μm_thick_by_direct_absorption_percent": 0.0}, "structure": {"cell": {"a": 5.885, "c": 7.239}, "sites": [["Rb", "1a", 0, 0, 0], ["Rb", "2d", "1/3", "2/3", 0.3348], ["Mg", "2d", "1/3", "2/3", 0.846], ["Cd", "1b", 0, 0, 0.5], ["F", "3e", 0.5, 0, 0], ["F", "6i", 0.1757, 0.8243, 0.6816]], "relaxed_in": "r²SCAN", "starting_structure": "a calculated one from the Alexandria database"}, "ground_state": {"method": "r²SCAN", "program": "dft", "energy_above_hull_meV_per_atom": 2, "magnetic_order": "none"}, "notes_on_the_results": {"notes": ["Every transition is moved up by 1.36 eV, which makes the least direct gap 7.76 eV, as in HSE06. The band gap in HSE06 is 7.69 eV, and without phonons nothing is absorbed between the two.", "The transition across r²SCAN's least direct gap, at Γ, is forbidden or nearly so: its Kane energy 2|p|²/m is under 0.01 eV. The first transition at that point whose mean Kane energy is 1 eV or more lies 0.40 eV higher.", "Direct absorption that is under 1 per μm, but can still matter in a thick piece, begins at the least direct gap of 7.76 eV.", "The polarisations' onsets lie close together: their spread, from where one reaches 1 per μm to where all do, is 0.05 eV.", "Up to 15 eV, the mean ε₂, smoothed by 0.1 eV, has peaks of 0.66 at 9.4 eV and 2.0 at 13.2 eV."]}, "run_times": {"this_property": ["HSE06 single point with band energies (15 atoms, 36 k-points, bands at 3 k-points): 10 s on 16 vCPUs (AMD EPYC).", "r²SCAN single point with independent-particle optics (15 atoms, 100 k-points, 115 bands, k·p interpolation between the k-points): 89 s on 4 vCPUs (Intel Xeon).", "r²SCAN single point with independent-particle optics (15 atoms, 100 k-points, 1 k-point for the optics, 32 empty bands): 15 s on 4 vCPUs (Intel Xeon).", "Together these used 9.6 vCPU-minutes."]}}